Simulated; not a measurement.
{"formula": "ZnRhTeO6", "space_group": "P-31c", "property": "plasma frequency and Fermi velocity", "method": {"name": "r²SCAN", "program": "The DFT code and BoltzTraP2 26.3.1", "known_error": "In our tests on 28 metals, its plasma frequencies missed the measured ones by 13% in the median and were mostly too high, most of all in the magnets Fe and FeSn, at 1.7 and 2.6 times the measured."}, "notes": ["BoltzTraP2 interpolated the bands from 775 irreducible k-points. The sums over the Fermi surface are at 300 K, without spin–orbit coupling. The plasma frequency is Drude's, unscreened. All electrons are taken to have one mean free path λ, which isn't calculated. Correlations that make electrons heavier are left out.", "These are the figures of the magnetic order that is given, and can change much with that order.", "The remaining notes are on the crystal's structure and ground state.", "Without a U, r²SCAN can turn an insulating oxide or halide with moments into a metal.", "The magnetic orders were compared without spin–orbit coupling, which is strong on Rh, and can change which is lowest.", "r²SCAN can give a metal moments that are too large, or that the real one lacks, and can choose the wrong order."], "values": {"plasma_frequency_eV": 1.25, "rms_fermi_velocity_1e5_m_per_s": 1.28, "resistivity_times_mean_free_path_1e-16_ohm_m2": 43.0, "lowest_plasma_frequency_eV": 0.98, "highest_plasma_frequency_eV": 1.36, "resistivity_times_mean_free_path_along_best_axis_1e-16_ohm_m2": 38.8, "resistivity_times_mean_free_path_along_worst_axis_1e-16_ohm_m2": 54.8, "spin_polarisation_of_current_percent": -100}, "structure": {"cell": {"a": 5.108, "c": 8.853}, "sites": [["Zn", "2b", 0, 0, 0], ["Rh", "2c", "1/3", "2/3", 0.25], ["Te", "2d", "2/3", "1/3", 0.25], ["O", "12i", 0.006, 0.3525, 0.6319]], "relaxed_in": "r²SCAN", "starting_structure": "a calculated one from the Alexandria database"}, "ground_state": {"method": "r²SCAN", "program": "dft", "energy_above_hull_meV_per_atom": 60, "magnetic_order": "ferromagnetic"}, "notes_on_the_results": {"notes": ["The plasma frequency is 1.36 eV in the ab plane and 0.98 along c, with a root mean square of 1.25.", "The resistivity times λ is 38.8 × 10⁻¹⁶ Ω m² in the ab plane and 54.8 along c, with a harmonic mean of 43.0.", "The mean plasma frequency is 0.01 eV for the majority spin and 1.25 eV for the minority spin, which add in squares. In these sums the two spins have 0.00 and 0.40 states per eV and atom. With one relaxation time, the current's spin polarisation is 100%, in favour of the minority spin."]}, "run_times": {"this_property": ["r²SCAN single point with band energies, 6 runs (18 atoms, 432 k-points, spin-polarised): from 40 s (bands at 109 k-points) to 63 s (bands at 388 k-points) on 16 vCPUs (AMD EPYC), summing to 5.3 min.", "BoltzTraP2, band interpolation and Boltzmann transport, 3 runs (18 atoms, 9 bands): from 3 s (109 irreducible k-points) to 5 s (775 irreducible k-points) on 4 vCPUs (AMD EPYC), summing to 12 s.", "Together these used 85 vCPU-minutes."]}}